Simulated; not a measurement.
{"formula": "MgSe", "space_group": "P6_3mc", "property": "vacancy", "of": {"defect": "Se vacancy", "charge": 0}, "method": {"name": "r²SCAN+rVV10 supercell, relaxed in a fixed cell", "program": "dft", "known_error": "In 25 pure metals the vacancy's energy was 0.3 eV from the measured one on average and up to 1.1 eV off, and five vacancies other than O's in compounds with a gap were 0.2 to 1.1 eV too low; no alloy or metallic compound was checked, and of magnetic compounds only two oxides, whose O vacancies were 0.3 and 0.9 eV too high."}, "notes": ["It is in a supercell of 72 atoms that repeats every 12.6 Å.", "In the compound the chemical potential of Se is at most its element's, and wherever it is lower, the vacancy costs less by as much.", "Only the neutral defect was calculated, though in a crystal with a gap a charged one may cost less.", "The remaining notes are on the crystal's structure and ground state.", "A real form can lie above another if it is made at high pressure or temperature. DFT can also misrank two forms, as r²SCAN puts rutile above anatase, and hcp Co above bcc.", "The gap in r²SCAN+rVV10 is typically 20 to 30% too narrow, by our tests."], "structure": {"cell": {"a": 4.208, "c": 6.791}, "sites": [["Mg", "2b", "1/3", "2/3", 0], ["Se", "2b", "1/3", "2/3", 0.3787]], "relaxed_in": "r²SCAN+rVV10", "starting_structure": "a calculated one from the Materials Project"}, "values": {"formation_energy_with_its_atom_put_in_its_element_eV": 4.51, "the_same_with_no_atom_moved_eV": 4.91, "element_as": "trigonal Se (space group P3_121)", "change_of_net_moment_muB": 0.0}, "ground_state": {"method": "r²SCAN+rVV10", "program": "dft", "energy_above_hull_meV_per_atom": 19, "magnetic_order": "none"}, "notes_on_the_results": {"notes": ["Relaxing moves the nearest atoms: 4 Mg by 0.28 Å inwards on average.", "The crystal's gap in r²SCAN+rVV10 is 3.33 eV, and the vacancy leaves 2.0 electrons in it, about 1.0 eV above the valence band.", "A learned potential (PET-OMat) gave DFT its first guess, and found no other low minimum by pushing the atoms around this vacancy. From the undistorted crystal, DFT reached the same energy.", "The remaining notes are on the crystal's structure and ground state.", "The crystal lies 19 meV per atom above another structure of this formula, a measured one (COD 9008673) in space group Fm-3m."]}, "run_times": {"this_property": ["The learned potential PET-OMat, relaxations of a supercell with a vacancy (71 atoms, 1 defect position): 34 s on 16 vCPUs (AMD EPYC).", "r²SCAN+rVV10 relaxation in a fixed cell, 3 runs (2×2×2 k-mesh): from 2.5 min (71 atoms, 4 steps) to 4.8 min (71 atoms, 6 steps) on 16 vCPUs (AMD EPYC), summing to 9.9 min.", "r²SCAN+rVV10 single point, 6 runs (71 atoms): from 37 s (2×2×2 k-mesh) to 2.8 min (2×2×2 k-mesh, spin-polarised) on 16 vCPUs (AMD EPYC), summing to 12 min.", "r²SCAN+rVV10 single point, 2 runs (4 atoms): 6 s (144 k-points) and 7 s (324 k-points) on 4 vCPUs (Intel Xeon).", "Together these used 6.1 vCPU-hours.", "Its runs, timed or not, include those on the perfect crystal, but not any shared ones behind its element's energy."]}}